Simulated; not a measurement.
{"formula": "Sc3Hf2Si4", "space_group": "P4_12_12", "property": "surface energy and work function", "of": {"face": "(1 0 0)", "termination": "Si, with half a plane of Sc2Hf2 at 0.36 Å and ScHfSi at 1.43 Å beneath it as cut"}, "method": {"name": "r²SCAN on a slab", "program": "dft", "known_error": "In our r²SCAN tests, work functions were 0.2 eV too low on average and up to 0.7 (37 faces of 16 crystals), and five elements' mean surface energies within 21% of measurement; compounds' are untested."}, "notes": ["The surface stress is rough: in our test on one face of a metal, it went from 0.8 to 1.9 N/m with the mesh and the thickness.", "The cut isn't flat, but goes round some atoms.", "The cut breaks 17.3 Sc–Si (2.72 to 3.10 Å), 15.1 Sc–Hf (3.07 to 3.72 Å), 8.6 Hf–Si (2.63 to 2.73 Å), 6.5 Sc–Sc (3.35 to 3.60 Å), 2.2 Hf–Hf (3.49 Å) and 2.2 Si–Si (2.49 Å) bonds per nm², for the two new faces together.", "The slab is bare and stoichiometric. A learned potential (PET-OMat) chose its cut and starting positions, from which r²SCAN relaxed it. A reconstruction may have been missed, and no other thickness was tried.", "The values leave out spin–orbit coupling."], "values": {"surface_energy_J_per_m2": 1.8, "work_function_eV": 3.93, "tensile_surface_stress_averaged_over_directions_N_per_m": 1.4, "outer_atoms_move_out_from_slab_middle_A": {"Si": -0.07}}, "structure": {"cell": {"a": 7.162, "c": 12.948}, "sites": [["Sc", "4a", 0.1776, 0.1776, 0], ["Sc", "8b", 0.0052, 0.6506, 0.7151], ["Hf", "8b", -0.0012, 0.8578, 0.1232], ["Si", "8b", 0.0529, 0.2988, 0.8129], ["Si", "8b", 0.1476, 0.7926, 0.927]], "relaxed_in": "r²SCAN", "starting_structure": "a calculated one from the Materials Project", "slab": {"atoms": 72, "thickness_A": 14.3, "surface_cell": {"a": 7.16, "b": 12.95, "gamma": 90.0}}}, "ground_state": {"method": "r²SCAN", "program": "dft", "energy_above_hull_meV_per_atom": 26, "magnetic_order": "none"}, "notes_on_the_results": {"notes": ["Another cut of this face gives 1.84 J/m²."]}, "run_times": {"this_property": ["The learned potential PET-OMat, first guess at the structure, which DFT may not use (36 atoms): 15 s on 4 vCPUs (Intel Xeon).", "The learned potential PET-OMat, screening and relaxations of candidate slabs, 4 runs: from 51 s (at most 112 atoms, 1 face) to 3.0 min (at most 112 atoms, 9 faces) on 16 vCPUs (AMD EPYC), summing to 7.4 min.", "r²SCAN relaxation in a fixed cell, 6 runs (cell with vacuum): from 90 s (36 atoms, 36 k-points, 5 steps) to 3.7 min (108 atoms, 12 k-points, 6 steps) on 16 vCPUs (AMD EPYC), summing to 14 min.", "r²SCAN single point, 10 runs: from 60 s (36 atoms, 384 k-points) to 3.6 min (108 atoms, 30 k-points, cell with vacuum) on 16 vCPUs (AMD EPYC), summing to 23 min.", "Together these used 12 vCPU-hours.", "These runs were for 6 cuts of its faces together."]}}